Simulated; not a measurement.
{"formula": "BaMg2PtGa", "space_group": "P4/mmm", "property": "electric field gradients and quadrupole couplings", "method": {"name": "r²SCAN", "program": "dft", "known_error": "These runs use the DFT code's usual PAW data, as the ground state did."}, "notes": ["The gradients are for atoms at rest. Vzz is the tensor's principal value of largest size. A coupling is the size of eQVzz/h, for the isotope's tabulated quadrupole moment Q (Stone, IAEA, INDC(NDS)-0833, 2021).", "Spin–orbit coupling is left out, which can move the gradients at and beside Pt. In our tests it moved some heavy elements' by next to nothing, and Bi's in Bi₂Se₃ by over half.", "We haven't compared a gradient at Pt with measurement, so the known error doesn't cover it.", "The gradients are those of the magnetic state, whose order, uneven filling of the orbitals or slight distortion can give a site a gradient or an asymmetry that the structure's symmetry forbids. Where it makes a site's atoms differ, the largest is given. An NQR line leaves out the hyperfine field of that order, which would split it.", "The remaining notes are on the crystal's structure and ground state.", "r²SCAN can give a metal moments that are too large, or that the real one lacks, and can choose the wrong order."], "caution": "Some of these results are doubtful; see the notes after them.", "values": {"sites": {"Ba": {"Vzz_1e21_V_per_m2": -0.78, "asymmetry": 0.0, "isotope": "137Ba", "quadrupole_coupling_size_MHz": 4.47, "highest_NQR_line_MHz": 2.24}, "Mg": {"Vzz_1e21_V_per_m2": -4.64, "asymmetry": 0.24, "isotope": "25Mg", "quadrupole_coupling_size_MHz": 22.3, "highest_NQR_line_MHz": 6.62}, "Pt": {"Vzz_1e21_V_per_m2": -8.9, "asymmetry": 0.0, "Vzz_axis": "along c (towards a neighbouring Ga)"}, "Ga": {"Vzz_1e21_V_per_m2": -19.0, "asymmetry": 0.0, "isotope": "69Ga", "quadrupole_coupling_size_MHz": 78.5, "highest_NQR_line_MHz": 39.3}}}, "structure": {"cell": {"a": 5.115, "c": 4.88}, "sites": [["Ba", "1a", 0, 0, 0], ["Mg", "2e", 0, 0.5, 0.5], ["Pt", "1d", 0.5, 0.5, 0.5], ["Ga", "1c", 0.5, 0.5, 0]], "relaxed_in": "r²SCAN", "starting_structure": "a calculated one from the Alexandria database"}, "ground_state": {"method": "r²SCAN", "program": "dft", "energy_above_hull_meV_per_atom": 83, "magnetic_order": "ferromagnetic"}, "notes_on_the_results": {"notes": ["By Löwdin's projections in the DFT code, Pt's d orbitals hold 9.25 electrons, and dxy + dx²−y² − (dxz + dyz)/2 − dz² is +0.22, with z along the axis of Vzz. These counts move charge from anions to cations, so they compare only between sites with like neighbours, and to about 0.03 electron. A positive imbalance makes Vzz more positive, but uneven p orbitals, which aren't counted, often outweigh it.", "The gradient at Pt is what is left of large parts that cancel.", "At Ba, Mg and Ga, a coarser mesh of k-points may change the gradient by up to a quarter, or by 0.04 × 10²¹ V/m² where it is small."]}, "run_times": {"this_property": ["r²SCAN single point with electric field gradients (5 atoms, 3,168 k-points, spin-polarised): 86 s on 4 vCPUs (Intel Xeon).", "r²SCAN single point with electric field gradients on a coarser k-mesh as a check (5 atoms, 1,458 k-points, spin-polarised): 94 s on 4 vCPUs (Intel Xeon).", "r²SCAN single point (5 atoms, 686 k-points, spin-polarised): 73 s on 4 vCPUs (Intel Xeon).", "Together these used 17 vCPU-minutes."]}}